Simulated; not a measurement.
{"formula": "CoNi3Zn", "space_group": "P2_1/m", "property": "Bader charges", "method": {"name": "r²SCAN, with Bader's analysis of the density", "program": "our DFT code", "known_error": "In our tests on over 100 crystals, our DFT code's and VASP's mean charges of an element differed by 0.01 e in the median, and by about 0.3 e at most, in perchlorates, where our DFT code's match a calculation with all the electrons."}, "notes": ["A Bader charge is not an oxidation state: in a salt it's usually smaller, and in an alloy it also counts how the atoms share the space.", "Our own script averages the atoms' charges, and gives any maximum of the density on a bond between two like atoms of a non-metal or metalloid to those atoms.", "Electrons between the atoms, as in an electride, count as an atom's unless the density has a maximum there.", "The remaining notes are on the crystal's structure and ground state.", "r²SCAN puts the magnetic metals Cr, Fe and Co too low in energy beside many of their compounds, so one that has been made can seem unstable, most of all where that element is among its competing phases.", "r²SCAN can give a metal moments that are too large, or that the real one lacks, and can choose the wrong order."], "structure": {"cell": {"a": 4.359, "b": 4.071, "c": 6.531, "beta": 108.35}, "sites": [["Co", "2e", 0.1325, 0.25, 0.089], ["Ni", "2e", 0.3366, 0.25, 0.4928], ["Ni", "2e", 0.5358, 0.25, 0.8975], ["Ni", "2e", 0.9286, 0.25, 0.7004], ["Zn", "2e", 0.7402, 0.25, 0.3005]], "relaxed_in": "r²SCAN", "starting_structure": "a calculated one from the Alexandria database"}, "values": {"mean_charges_e": {"Co": 0.13, "Ni": -0.13, "Zn": 0.26}, "mean_basin_volumes_Å3": {"Co": 10.8, "Ni": 11.2, "Zn": 10.6}}, "ground_state": {"method": "r²SCAN", "program": "our DFT code", "energy_above_hull_meV_per_atom": 74, "magnetic_order": "ferromagnetic"}, "run_times": {"this_property": ["Our DFT code, r²SCAN single point with Bader charges (10 atoms, 768 k-points, spin-polarised): 83 s on 16 vCPUs (AMD EPYC)."]}}